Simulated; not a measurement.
{"formula": "NiCr2O4", "space_group": "Fd-3m", "property": "relaxed structure and ground state", "method": {"name": "PBE+D3", "program": "dft", "in_general": "The crystal is relaxed with density functional theory in a plane-wave PAW code, using PBE+D3, with spin. That is PBE, a GGA functional, with the D3(BJ) correction for dispersion forces. DFT starts from a learned potential's guess (PET-MAD or PET-OMat) where that lies near the starting structure, and from the starting structure too where the guess goes far. A few collinear magnetic orders are tried wherever a moment survives, and the relaxation keeps the starting symmetry unless such an order lowers it. All this is at 0 K, for perfectly ordered crystals, without zero-point energy, spin–orbit coupling or a Hubbard U.", "caveats": ["The ground state's runs didn't search the filling of the open d or f shell, so a state of lower energy, perhaps with a gap, may have been missed."]}, "caution": "Some of these results are doubtful; see the notes after them.", "structure": {"origin_choice": 2, "cell": {"a": 8.298}, "sites": [["Ni", "8a", 0.125, 0.125, 0.125], ["Cr", "16d", 0.5, 0.5, 0.5], ["O", "32e", 0.262, 0.262, 0.262]], "relaxed_in": "PBE+D3", "starting_structure": "a measured one from the Crystallography Open Database", "before_relaxation": {"space_group": "Fd-3m", "origin_choice": 2, "cell": {"a": 8.309}, "sites": [["Ni", "8a", 0.125, 0.125, 0.125], ["Cr", "16d", 0.5, 0.5, 0.5], ["O", "32e", 0.2615, 0.2615, 0.2615]]}}, "values": {"volume_Å3_per_atom": 10.2, "density_g_per_cm3": 5.27, "formation_energy_eV_per_atom": -1.605, "band_gap_eV": 0.0, "magnetic_order": "ferrimagnetic", "net_spin_moment_μB_per_formula_unit": 1.0, "largest_atomic_spin_moment_μB": 2.25}, "measured": ["Measured at 302 K: a = 8.309 Å (Ueno et al., Acta Crystallographica C, 1999; COD 2009226). The relaxed volume is 0.4% smaller. In the measured cell, the relaxed fractional coordinates put every atom within 0.01 Å of its measured place."], "notes_on_the_results": {"notes": ["Relaxed NiCr₂O₄: space group Fd-3m, 14 atoms in the primitive cell, 10.20 Å³ per atom, 5.27 g/cm³", "Neighbours: Ni has 4 O at 1.97 Å [NiO₄ tetrahedron]. Cr has 6 O at 1.98 Å [CrO₆ octahedron, angles 84 to 96°]. O has 1 Ni at 1.97 Å and 3 Cr at 1.98 Å. The shortest Cr–Cr distance is 2.93 Å, Ni–Cr 3.44 Å and Ni–Ni 3.59 Å.", "Formation energy: −1.605 eV per atom, from ferromagnetic fcc Ni (space group Fm-3m), antiferromagnetic bcc Cr (space group Im-3m) and O₂ molecules.", "D3's coefficients for Ni aren't steady in this crystal. As its lengths go from 85% to 102%, their change moves D3's energy by 26 meV per atom, by the program s-dftd3. In our tests of HSE06+D3, crystals in which it moved by over 8 meV per atom typically came out 2% larger in volume than in r²SCAN+rVV10, and others 3% smaller. So this cell and its energy may be false.", "Magnetism: undecided, since the lowest states are too close to rank with confidence. One has a net moment of 4.0 μB per formula unit, and the results here are for another, which is ferrimagnetic, with a net moment of 1.00 μB per formula unit (μ₀M = 0.163 T). Spins are opposed in half of the Cr–Cr pairs at 2.93 Å and in 3/4 of the Cr–Ni pairs at 3.44 Å. The moments within atomic spheres, whose radii are about 0.4 of each atom's shortest bond and so grow with it, are Ni −1.29; Cr 2.19 and −2.25; O −0.06 μB.", "This is the lowest state found from 19 collinear starts. On the structure relaxed from parallel spins, rougher runs with fewer k-points give the states these energies in meV per Ni or Cr atom, by the share of pairs that are opposed: Cr opposed to Ni (none of Cr–Cr at 2.94 Å, all of Cr–Ni at 3.45 Å and none of Ni–Ni at 3.60 Å), −190; this order (half of Cr–Cr at 2.94 Å, 3/4 of Cr–Ni at 3.45 Å and none of Ni–Ni at 3.60 Å), −181; 2/3 of Cr–Cr at 2.94 Å, half of Cr–Ni at 3.45 Å and half of Ni–Ni at 3.60 Å, −149; parallel, 0. With each relaxed and with the full k-points, this state lies 174 meV per Ni or Cr atom below parallel spins. The order that is lowest in the list ends 0.4 meV per Ni or Cr atom above this one. The list leaves out further states, from −144 up.", "This order strains the crystal by up to 1.7% and shifts atoms by up to 0.02 Å, which is averaged out in the structure above. Before that averaging, Ni has 4 O (1 at 1.95 and 3 at 1.98 Å).", "Band gap (PBE+D3): none, so it is a metal. The density of states at the Fermi level, averaged over about 0.1 eV, is 0.52 per eV per atom. Its spin polarisation is 100%, in favour of the majority spin. It is a half-metal: the minority spin has a gap of 1.43 eV, with the Fermi level 0.36 eV above the gap's lower edge."], "on_the_method": {"caveats": ["D3's coefficients for Ni aren't steady in this crystal. As its lengths go from 85% to 102%, their change moves D3's energy by 26 meV per atom, by the program s-dftd3. In our tests of HSE06+D3, crystals in which it moved by over 8 meV per atom typically came out 2% larger in volume than in r²SCAN+rVV10, and others 3% smaller. So this cell and its energy may be false.", "D3's coefficients change steeply with this crystal's size, which may have given it a false cell, energy, modulus or magnetic order."]}}, "run_times": {"this_calculation": ["PBE+D3 single point, 17 runs: from 4 s (14 atoms, 5×5×5 k-mesh, spin-polarised, light settings) to 41 s (28 atoms, 64 k-points, spin-polarised, light settings) on 4 vCPUs, summing to 4.0 min.", "PBE+D3 single point, 2 runs (spin-polarised): 17 s (28 atoms, 64 k-points, light settings) and 17 s (14 atoms, 676 k-points) on 16 vCPUs (Intel Xeon).", "PBE+D3 relaxation, 6 runs (14 atoms, spin-polarised): from 17 s (676 k-points, 2 steps) to 2.7 min (7×7×7 k-mesh, 9 steps) on 16 vCPUs, summing to 6.1 min.", "PBE+D3 single point, 8 runs (14 atoms, spin-polarised): from 10 s (5×5×5 k-mesh, light settings) to 59 s (9×9×9 k-mesh) on 4 vCPUs, summing to 2.7 min.", "PBE+D3 single point, 2 runs (14 atoms, spin-polarised): 99 s (676 k-points) and 2.5 min (9×9×9 k-mesh) on 16 vCPUs (AMD EPYC).", "PBE+D3 relaxation, 4 runs (spin-polarised): from 5 s (14 atoms, 7×7×7 k-mesh, 6 steps) to 55 s (28 atoms, 150 k-points, 9 steps) on 16 vCPUs, summing to 86 s.", "PBE+D3 single point with band energies, 2 runs (14 atoms, 676 k-points, spin-polarised): 10 s (bands at 23 k-points) and 15 s (bands at 189 k-points) on 16 vCPUs (AMD EPYC).", "s-dftd3, D3 dispersion energies at several volumes (14 atoms): 1 s on 4 vCPUs (AMD EPYC).", "Together these used 3.8 vCPU-hours."]}}